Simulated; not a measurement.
{"formula": "Na3Ce2HfS6", "space_group": "C2/m", "property": "electric field gradients and quadrupole couplings", "method": {"name": "r²SCAN", "program": "dft", "known_error": "In our tests on 74 crystals, none a known magnet or with a U, 83 quadrupole couplings lay typically 10% from the measured ones, but small ones can be far off, and in four salts with nearly degenerate d orbitals Fe's Mössbauer splittings were mostly 1.6 to 3 times too large."}, "notes": ["The gradients are for atoms at rest. Vzz is the tensor's principal value of largest size. A coupling is the size of eQVzz/h, for the isotope's tabulated quadrupole moment Q (Stone, IAEA, INDC(NDS)-0833, 2021). A site's number counts its element's sites in the structure's order.", "Spin–orbit coupling is left out, which can move the gradients at and beside Ce and Hf. In our tests it moved some heavy elements' by next to nothing, and Bi's in Bi₂Se₃ by over half.", "The gradients are those of the magnetic state, whose order, uneven filling of the orbitals or slight distortion can give a site a gradient or an asymmetry that the structure's symmetry forbids. Where it makes a site's atoms differ, the largest is given. An NQR line leaves out the hyperfine field of that order, which would split it.", "The remaining notes are on the crystal's structure and ground state.", "r²SCAN leaves the 4f electron of trivalent Ce at the Fermi level, which can make an insulator a metal. A partly filled 4f shell has several states in r²SCAN, and a calculation can end in one that is up to 0.1 eV per atom above the lowest.", "r²SCAN can give a metal moments that are too large, or that the real one lacks, and can choose the wrong order."], "caution": "Some of these results are doubtful; see the notes after them.", "structure": {"cell": {"a": 6.924, "b": 11.996, "c": 7.043, "beta": 109.31}, "sites": [["Na", "2a", 0, 0, 0], ["Na", "4g", 0, 0.3327, 0], ["Ce", "4h", 0, 0.167, 0.5], ["Hf", "2d", 0, 0.5, 0.5], ["S", "4i", 0.2712, 0, 0.7278], ["S", "8j", 0.2306, 0.3474, 0.732]], "relaxed_in": "r²SCAN", "starting_structure": "a calculated one from the Alexandria database"}, "values": {"sites": {"Na1": {"Vzz_1e21_V_per_m2": 0.84, "asymmetry": 0.48, "Vzz_axis": "towards a neighbouring S", "isotope": "23Na", "quadrupole_coupling_size_MHz": 2.11, "highest_NQR_line_MHz": 1.1}, "Na2": {"Vzz_1e21_V_per_m2": -0.44, "asymmetry": 0.01, "Vzz_axis": "towards a neighbouring S", "isotope": "23Na", "quadrupole_coupling_size_MHz": 1.1, "highest_NQR_line_MHz": 0.549}, "Ce": {"Vzz_1e21_V_per_m2": null}, "Hf": {"Vzz_1e21_V_per_m2": -5.72, "asymmetry": 0.16, "isotope": "177Hf", "quadrupole_coupling_size_MHz": 466, "highest_NQR_line_MHz": 99.7}, "S1": {"Vzz_1e21_V_per_m2": 2.49, "asymmetry": 0.15, "isotope": "33S", "quadrupole_coupling_size_MHz": 4.19, "highest_NQR_line_MHz": 2.1}, "S2": {"Vzz_1e21_V_per_m2": 2.68, "asymmetry": 0.05, "isotope": "33S", "quadrupole_coupling_size_MHz": 4.5, "highest_NQR_line_MHz": 2.25}}}, "ground_state": {"method": "r²SCAN", "program": "dft", "energy_above_hull_meV_per_atom": 50, "magnetic_order": "antiferromagnetic", "kind_of_order_is_decided_in_this_method": false}, "notes_on_the_results": {"notes": ["In 10²¹ V/m², Vzz comes out as +3.72 (asymmetry 0.27) at Ce. That isn't given as a value, since the f shell may be partly filled, and this calculation can't be relied on for which of its orbitals are filled.", "At Hf, S1 and S2, a coarser mesh of k-points may change the gradient by up to a quarter, or by 0.04 × 10²¹ V/m² where it is small.", "The remaining notes are on the crystal's structure and ground state.", "The magnetic order is undecided, since the states that were compared may fill their orbitals differently."]}, "run_times": {"this_property": ["r²SCAN single point with electric field gradients, with its SCF unconverged, 4 runs (24 atoms, spin-polarised): from 23 min (168 k-points) to 45 min (360 k-points) on 16 vCPUs (Intel Xeon), summing to 2.2 h.", "r²SCAN single point with electric field gradients, 2 runs (24 atoms, spin-polarised): 29 min (168 k-points) and 79 min (360 k-points) on 32 vCPUs (Intel Xeon).", "Together these used 93 vCPU-hours."]}}